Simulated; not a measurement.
{"formula": "CaTi4O8", "space_group": "P-1", "property": "orbital make-up of the electronic states", "method": {"name": "r²SCAN+U (U = 1.4 eV on Ti), with Löwdin's projections of the states", "program": "our DFT code", "known_error": "In our tests on eleven compounds of Cr to Ni, VASP's U, which acts on other orbitals than our DFT code's, gave the d states 1 to 9 points more of the valence edge, in one made the lowest empty state another band's, and moved the d states' centre up by up to 0.4 eV and the anion's p down by up to 0.6 in the five where those were compared, while another choice of orbitals often changes a share by 10 to 60% of itself."}, "notes": ["Our DFT code projects the states on free atoms' orbitals, made orthogonal by Löwdin's method, and our own script averages over energy, so counts and shares are approximate.", "A shell's centre is the mean energy of the middle 80% of its filled states, over all its element's atoms, and its marks are the means around their 10% and 90% points. Its count includes its share of the bonds, so a formally empty shell has one too.", "What a shell has below the lowest energy that is counted, as in the 2s bands of N, O and F, is left out, so its count can be short.", "Energies are from the valence-band top, and states are counted down to −12 eV. A shell may have gaps between its marks, so its centre is a mean and needn't be a level. Weight in a distant band can pull a mark far out, and the centre too.", "The U lowers the filled states of the shell that it acts on and raises the empty ones, so these figures depend on its size.", "The shares of the highest filled and the lowest empty state are means over any states that are degenerate with them. Those within 0.3 eV can differ, since a flatter band nearby can outweigh that state.", "The rest of the states lies in shells that aren't named, such as most elements' outer s, or in no orbital, as between the atoms. Most metals' empty p shells aren't projected on, so their neighbours' counts and shares take in part of that weight.", "The empty d shell of Ca is projected on for the shares, and not for the counts.", "The d shell of Ca is wide enough to take in part of the neighbours' states, so its weight in the filled states can be too high.", "The remaining notes are on the crystal's structure and ground state.", "r²SCAN+U can choose the wrong magnetic order, or give one to a crystal that really has none.", "A U can give moments to a compound with one d electron that really has none, as it does the metal SrVO₃, and VO₂, whose ions really pair.", "With a U, an order of the d orbitals can distort a crystal far more than it really does."], "caution": "The crystal's structure or ground state is in some doubt; see the notes after the results.", "values": {"filled_shells": {"Ti 3d": {"electrons_per_atom": 2.0, "centre_eV": -4.6, "lower_mark_eV": -6.5, "upper_mark_eV": -0.1}, "O 2p": {"electrons_per_atom": 5.0, "centre_eV": -4.88, "lower_mark_eV": -6.4, "upper_mark_eV": -3.5}}, "shares_within_0.3_eV_of_the_valence_band_top_percent": {"Ti 3d": 85, "O 2p": 13, "the rest": 2}, "shares_within_0.3_eV_of_the_conduction_band_bottom_percent": {"Ti 3d": 83, "O 2p": 11, "Ca 3d": 2, "the rest": 4}, "shares_of_the_highest_filled_state_percent": {"Ti 3d": 85, "O 2p": 14, "the rest": 1}, "shares_of_the_lowest_empty_state_percent": {"Ti 3d": 83, "O 2p": 9, "Ca 3d": 3, "the rest": 4}}, "structure": {"cell": {"a": 5.997, "b": 6.018, "c": 6.263, "alpha": 61.53, "beta": 77.96, "gamma": 60.61}, "sites": [["Ca", "1a", 0, 0, 0], ["Ti", "2i", 0.0105, 0.7138, 0.5636], ["Ti", "2i", 0.4983, 0.2478, 0.5059], ["O", "2i", 0.1543, 0.3153, 0.695], ["O", "2i", 0.1563, 0.8399, 0.6918], ["O", "2i", 0.303, 0.6902, 0.3324], ["O", "2i", 0.32, 0.1929, 0.3149]], "relaxed_in": "r²SCAN+U (U = 1.4 eV on Ti)", "starting_structure": "a calculated one from the Alexandria database"}, "ground_state": {"method": "r²SCAN+U", "program": "our DFT code", "energy_above_hull_meV_per_atom": 76, "magnetic_order": "antiferromagnetic"}, "notes_on_the_results": {"notes": ["The remaining notes are on the crystal's structure and ground state.", "The crystal's relaxation began in space group C2/m with 13 atoms in the primitive cell, and didn't keep that symmetry.", "Against the structure on which the magnetic orders were first compared, the lowest one's relaxation shifts atoms by up to 0.07 Å.", "The electrons with a U may settle in several states, and this is the lowest that a search found in this cell."]}, "run_times": {"this_property": ["Our DFT code, r²SCAN+U single point with density of states, 2 runs (26 atoms, 75 k-points, 540-point k-mesh for the density of states, spin-polarised): 4.4 to 6.2 min each on 16 vCPUs (AMD EPYC).", "Of these, the runs added for the analysis of the shells (methods run: r²SCAN+U) used 70 vCPU-minutes.", "Of these, the runs added for the analysis of the band edges (methods run: r²SCAN+U) used 98 vCPU-minutes.", "A calculation may also rest on runs that weren't added for it."]}}